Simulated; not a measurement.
{"formula": "Mg2AlTaN4", "space_group": "Pmn2_1", "property": "Seebeck coefficient against doping and temperature", "of": {"carriers": "electrons"}, "method": {"name": "Boltzmann equation at a constant relaxation time, on r²SCAN's bands with spin–orbit coupling", "program": "The DFT code and BoltzTraP2 26.3.1", "known_error": "In our only tests with gaps over 1 eV in r²SCAN, on three oxides and TiCoSb, whose gaps reach 2.2 eV, it fell short of all 14 measured coefficients, typically by a third."}, "notes": ["BoltzTraP2 interpolated the bands from 192 k-points that symmetry leaves distinct, and misses further points near the edges by about 1 meV.", "Each mass is that of one parabolic band with as many electrons and the same conductivity or Seebeck coefficient.", "The values without an axis are for grains of all orientations side by side.", "While one sign of carrier conducts, the coefficient depends on how the relaxation time changes with energy, and not on its length. The second set of values has scattering in proportion to the density of states, which in doped crystals missed measurements by more, nearly always falling short, and sometimes had the wrong sign.", "Doping only moves the Fermi level in the static crystal's bands, which is crude at 10²¹ per cm³. Phonon drag and polarons are left out, and whether the crystal can be so doped or so heated isn't calculated.", "The remaining notes are on the crystal's structure and ground state.", "The gap in r²SCAN is typically 20 to 30% too narrow, by our tests."], "values": {"net_doping_per_cm3": [1e+18, 1e+19, 1e+20, 1e+21], "seebeck_coefficient_microvolt_per_K": {"300 K": [-488, -293, -125, -52], "600 K": [-602, -406, -222, -95], "900 K": [-675, -477, -286, -127]}, "seebeck_coefficient_with_scattering_by_density_of_states_microvolt_per_K": {"300 K": [-426, -234, -69, -20], "600 K": [-519, -322, -137, -41], "900 K": [-583, -385, -195, -63]}, "seebeck_coefficient_by_axis_microvolt_per_K": {"a": {"300 K": [-487, -292, -128, -60], "600 K": [-612, -415, -234, -106], "900 K": [-688, -490, -299, -135]}, "b": {"300 K": [-484, -289, -115, -16], "600 K": [-576, -379, -191, -57], "900 K": [-637, -439, -247, -96]}, "c": {"300 K": [-490, -295, -130, -58], "600 K": [-610, -413, -230, -99], "900 K": [-683, -486, -294, -131]}}, "conductivity_over_relaxation_time_1e18_per_ohm_m_s": {"300 K": [0.029, 0.29, 2.7, 18], "600 K": [0.025, 0.25, 2.3, 18], "900 K": [0.021, 0.21, 2.0, 17]}, "conductivity_over_relaxation_time_by_axis_1e18_per_ohm_m_s": {"a": {"300 K": [0.026, 0.25, 2.4, 19], "600 K": [0.023, 0.23, 2.2, 19], "900 K": [0.02, 0.2, 2.0, 18]}, "b": {"300 K": [0.024, 0.23, 2.1, 8.5], "600 K": [0.018, 0.18, 1.6, 8.0], "900 K": [0.013, 0.13, 1.2, 7.4]}, "c": {"300 K": [0.037, 0.37, 3.5, 28], "600 K": [0.033, 0.33, 3.2, 27], "900 K": [0.03, 0.3, 2.9, 25]}}, "fermi_level_above_the_conduction_band_bottom_eV": {"300 K": [-0.08, -0.02, 0.07, 0.25], "600 K": [-0.23, -0.1, 0.03, 0.23], "900 K": [-0.4, -0.22, -0.04, 0.21]}, "conductivity_mass_in_electron_masses": {"300 K": [0.98, 0.98, 1.1, 1.5], "600 K": [1.1, 1.1, 1.2, 1.6], "900 K": [1.3, 1.3, 1.4, 1.7]}, "seebeck_mass_in_electron_masses": {"300 K": [0.96, 0.96, 1.0, 1.8], "600 K": [1.2, 1.2, 1.3, 1.7], "900 K": [1.4, 1.4, 1.4, 1.6]}, "highest_power_factor_over_relaxation_time_1e10_W_per_m_K2_s": {"300 K": 5.1, "600 K": 16, "900 K": 27}, "doping_at_that_power_factor_per_cm3": {"300 K": 6e+20, "600 K": 7e+20, "900 K": 8e+20}, "seebeck_coefficient_at_that_power_factor_microvolt_per_K": {"300 K": -66, "600 K": -109, "900 K": -143}, "with_a_coefficient_of_at_least_100_microvolt_per_K": {"highest_power_factor_over_relaxation_time_1e10_W_per_m_K2_s": {"300 K": 4.4}, "doping_at_that_power_factor_per_cm3": {"300 K": 2e+20}, "seebeck_coefficient_at_that_power_factor_microvolt_per_K": {"300 K": -100}}, "gap_of_these_bands_eV": 3.86}, "structure": {"cell": {"a": 6.572, "b": 5.822, "c": 5.156}, "sites": [["Mg", "4b", 0.2498, 0.1669, 0], ["Al", "2a", 0, 0.3327, 0.4915], ["Ta", "2a", 0, 0.6586, 0.9934], ["N", "2a", 0, 0.3492, 0.1252], ["N", "2a", 0, 0.6388, 0.6194], ["N", "4b", 0.2466, 0.1827, 0.589]], "relaxed_in": "r²SCAN", "starting_structure": "a calculated one from the Alexandria database"}, "ground_state": {"method": "r²SCAN", "program": "dft", "energy_above_hull_meV_per_atom": 54, "magnetic_order": "none"}, "notes_on_the_results": {"notes": ["The bands have a gap of 3.86 eV, against a gap of 3.94 eV without spin–orbit coupling.", "Within 0.3 eV of their bottom, the conduction bands have minima at a point near k = (0, 0.33, 0) (2 valleys, in one spin–orbit branch), at a point near k = (0, 0.27, 0) (2 valleys, in one spin–orbit branch, 0.14 eV higher) and at a point near k = (0, 0.42, 0) (2 valleys, in one spin–orbit branch, 0.25 eV higher). Here k is in the reciprocal axes of the conventional cell. Valleys with a barrier of under 15 meV between them count as one. Where the coupling parts the spins, a valley that is named for a point may lie beside it.", "The highest power factor is sought among the dopings of 10¹⁷ to 10²¹ per cm³ that give the coefficient the carriers' own sign, and leave the Fermi level within 0.5 eV of the gap. At 300 K its coefficient is under 100 μV/K in size, so the carriers' own conduction of heat would leave a poor thermoelectric."]}, "run_times": {"this_property": ["r²SCAN+SOC single point with band energies, 3 runs (16 atoms, 48 k-points): from 16 s (bands at 45 k-points) to 98 s (bands at 164 k-points) on 16 vCPUs, summing to 2.4 min.", "BoltzTraP2, band interpolation and Boltzmann transport (16 atoms, 30 bands, 192 irreducible k-points): 9 s on 4 vCPUs (AMD EPYC).", "BoltzTraP2, band interpolation and search for valleys (16 atoms, 30 bands, 192 irreducible k-points): 3 s on 4 vCPUs (AMD EPYC).", "Together these used 38 vCPU-minutes."]}}